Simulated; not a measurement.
{"formula": "Tl2Ce2PaS6", "space_group": "C2/m", "property": "electric field gradients and quadrupole couplings", "method": {"name": "r²SCAN+rVV10", "program": "dft", "known_error": "In our tests on 74 crystals, none a known magnet or with a U, 83 quadrupole couplings lay typically 10% from the measured ones, but small ones can be far off, and in four salts with nearly degenerate d orbitals Fe's Mössbauer splittings were mostly 1.6 to 3 times too large."}, "notes": ["The gradients are for atoms at rest. Vzz is the tensor's principal value of largest size. A coupling is the size of eQVzz/h, for the isotope's tabulated quadrupole moment Q (Stone, IAEA, INDC(NDS)-0833, 2021). A site's number counts its element's sites in the structure's order.", "Spin–orbit coupling is left out, which can move the gradients at and beside Tl, Ce and Pa. In our tests it moved some heavy elements' by next to nothing, and Bi's in Bi₂Se₃ by over half.", "We haven't compared a gradient at Tl with measurement, so the known error doesn't cover it.", "The gradients are those of the magnetic state, whose order, uneven filling of the orbitals or slight distortion can give a site a gradient or an asymmetry that the structure's symmetry forbids. Where it makes a site's atoms differ, the largest is given. An NQR line leaves out the hyperfine field of that order, which would split it.", "The remaining notes are on the crystal's structure and ground state.", "Few compounds of Pa have been made, so a missing competing phase is likelier than usual.", "r²SCAN leaves the 4f electron of trivalent Ce at the Fermi level, which can make an insulator a metal. A partly filled 4f shell has several states in r²SCAN, and a calculation can end in one that is up to 0.1 eV per atom above the lowest.", "A partly filled 5f shell has several states in r²SCAN, and a calculation can end in one that is up to 0.1 eV per atom above the lowest, with another gap and another ranking of the magnetic orders.", "r²SCAN puts the filled 5f levels of protactinium too high and the empty ones too low, so the real gap may be much wider than r²SCAN's.", "The ground state's two gaps alone don't show whether spin–orbit coupling has inverted the bands.", "With spin–orbit coupling a gap in r²SCAN+rVV10 is usually too narrow, unless the bands are inverted, so it needn't be nearer the real one than the gap without.", "r²SCAN+rVV10 can choose the wrong magnetic order, or give one to a crystal that really has none."], "caution": "The crystal's structure or ground state is in some doubt; see the notes after the results.", "structure": {"cell": {"a": 7.221, "b": 12.455, "c": 7.737, "beta": 108.28}, "sites": [["Tl", "4g", 0, 0.1689, 0], ["Ce", "4h", 0, 0.3343, 0.5], ["Pa", "2c", 0, 0, 0.5], ["S", "4i", 0.2484, 0, 0.2963], ["S", "8j", 0.2262, 0.1615, 0.6997]], "relaxed_in": "r²SCAN+rVV10", "starting_structure": "a calculated one from the Alexandria database"}, "values": {"sites": {"Tl": {"Vzz_1e21_V_per_m2": -5.98, "asymmetry": 0.02}, "Ce": {"Vzz_1e21_V_per_m2": null}, "Pa": {"Vzz_1e21_V_per_m2": null}, "S1": {"Vzz_1e21_V_per_m2": -2.37, "asymmetry": 0.58, "Vzz_axis": "towards a neighbouring Pa", "isotope": "33S", "quadrupole_coupling_size_MHz": 3.98, "highest_NQR_line_MHz": 2.1}, "S2": {"Vzz_1e21_V_per_m2": 1.57, "asymmetry": 0.7, "Vzz_axis": "at 64° to its shortest bond (to Pa)", "isotope": "33S", "quadrupole_coupling_size_MHz": 2.64, "highest_NQR_line_MHz": 1.42}}}, "ground_state": {"method": "r²SCAN+rVV10", "program": "dft", "energy_above_hull_meV_per_atom": 71, "magnetic_order": "ferromagnetic", "kind_of_order_is_decided_in_this_method": false}, "notes_on_the_results": {"notes": ["In 10²¹ V/m², Vzz comes out as +6.51 (asymmetry 0.07) at Ce and +13.6 (asymmetry 0.26) at Pa. That isn't given as a value, since the f shell may be partly filled, and this calculation can't be relied on for which of its orbitals are filled.", "By Löwdin's projections, S1's p orbital along the axis of Vzz holds 1.58 electrons, and the two across it 1.53 each on average; S2's p orbital along the axis of Vzz holds 1.52 electrons, and the two across it 1.56 each on average. These counts move charge from anions to cations, so they compare only between sites with like neighbours, and to about 0.03 electron. In our tests an imbalance of under 0.2 electron followed the gradient poorly.", "The remaining notes are on the crystal's structure and ground state.", "The ground state's moments on protactinium are the spins alone, without the orbital moments that spin–orbit coupling brings. The real moments on protactinium, and their order, may be quite different, or they may vanish.", "The magnetic order is undecided, since the lowest states are too close to rank with confidence."]}, "run_times": {"this_property": ["r²SCAN+rVV10 single point with electric field gradients (11 atoms, 120 k-points, spin-polarised): 1.8 min on 16 vCPUs (Intel Xeon).", "r²SCAN+rVV10 single point (11 atoms, 120 k-points, spin-polarised): 2.0 min on 16 vCPUs (Intel Xeon).", "Together these used 59 vCPU-minutes."]}}